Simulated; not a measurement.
{"formula": "Fe3Co2", "space_group": "R-3m", "property": "band gap", "method": {"name": "HSE06, without phonons or spin–orbit coupling", "program": "dft", "known_error": "In our tests HSE06 closed several narrow gaps, of up to 0.3 eV, and an optical one of 0.75 eV. A zero can also be false where the real crystal has a lower symmetry."}, "notes": ["The remaining notes are on the crystal's structure and ground state.", "r²SCAN puts the magnetic metals Cr, Fe and Co too low in energy beside many of their compounds, so one that has been made can seem unstable, most of all where that element is among its competing phases.", "r²SCAN can give a metal moments that are too large, or that the real one lacks, and can choose the wrong order."], "caution": "The crystal's structure or ground state is in some doubt; see the notes after the results.", "values": {"band_gap_eV": 0.0}, "structure": {"cell": {"a": 4.015, "c": 12.312}, "sites": [["Fe", "3a", 0, 0, 0], ["Fe", "6c", 0, 0, 0.2031], ["Co", "6c", 0, 0, 0.4005]], "relaxed_in": "r²SCAN", "starting_structure": "a calculated one from the Alexandria database"}, "ground_state": {"method": "r²SCAN", "program": "dft", "energy_above_hull_meV_per_atom": 33, "band_gap_eV": 0.0, "magnetic_order": "ferromagnetic"}, "notes_on_the_results": {"notes": ["Neither spin has a gap at the Fermi level in HSE06.", "The remaining notes are on the crystal's structure and ground state.", "Another structure of this formula, one from Alexandria in space group I4/mmm, lies 30 meV per atom below the crystal."]}, "run_times": {"this_property": ["HSE06 single point with band energies (5 atoms, 245 k-points, bands at 10 k-points, spin-polarised): 2.8 min on 16 vCPUs (AMD EPYC).", "HSE06 single point (5 atoms, 245 k-points, spin-polarised): 43 s on 16 vCPUs (AMD EPYC).", "Together these used 56 vCPU-minutes."]}}